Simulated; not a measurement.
{"formula": "Ba2Ni7F18", "space_group": "P-1", "property": "vacancy", "of": {"defect": "F vacancy", "site": ["F", "2i", 0.318, 0.5128, 0.4727], "charge": 0}, "method": {"name": "r²SCAN+U (U = 2.4 eV on Ni) supercell, relaxed in a fixed cell", "program": "dft", "known_error": ""}, "notes": ["It is in a ferrimagnetic supercell of 108 atoms that repeats every 10.4 Å.", "With a U, the energy of elemental F has a shift that is fitted to measured formation enthalpies.", "In the compound the chemical potential of F is at most its element's, and wherever it is lower, the vacancy costs less by as much.", "Only the neutral defect was calculated, though in a crystal with a gap a charged one may cost less.", "An element's sites are numbered in the order in which the structure lists them.", "The remaining notes are on the crystal's structure and ground state.", "In our tests on five chlorides and bromides, the gap in r²SCAN with a U was up to 1.5 eV too narrow. We have tested no fluoride, whose gap may be several eV too narrow.", "r²SCAN+U can choose the wrong magnetic order, or give one to a crystal that really has none."], "structure": {"cell": {"a": 6.922, "b": 7.225, "c": 7.446, "alpha": 94.44, "beta": 93.24, "gamma": 115.76}, "sites": [["Ba", "2i", 0.3132, 0.6928, 0.1339], ["Ni", "1a", 0, 0, 0], ["Ni", "2i", 0.1818, 0.3848, 0.6962], ["Ni", "2i", 0.1903, 0.8769, 0.6823], ["Ni", "2i", 0.3948, 0.2786, 0.3825], ["F", "2i", 0.0807, 0.2833, 0.929], ["F", "2i", 0.0964, 0.1249, 0.2602], ["F", "2i", 0.0986, 0.6055, 0.7796], ["F", "2i", 0.1084, 0.7717, 0.4257], ["F", "2i", 0.283, 0.0077, 0.9436], ["F", "2i", 0.2953, 0.1754, 0.6212], ["F", "2i", 0.318, 0.5128, 0.4727], ["F", "2i", 0.4802, 0.5615, 0.8232], ["F", "2i", 0.4957, 0.9224, 0.6812]], "relaxed_in": "r²SCAN+U (U = 2.4 eV on Ni)", "starting_structure": "a measured one from the Crystallography Open Database"}, "values": {"formation_energy_with_its_atom_put_in_its_element_eV": 5.27, "element_as": "F₂'s fitted energy", "change_of_net_moment_muB": -1.0}, "ground_state": {"method": "r²SCAN+U", "program": "dft", "energy_above_hull_meV_per_atom": 0, "magnetic_order": "ferrimagnetic"}, "notes_on_the_results": {"notes": ["Of the sites that DFT relaxed, the cheapest is F7.", "Relaxing moves the nearest atoms: 3 Ni by 0.09 Å inwards.", "The crystal's gap in r²SCAN+U is 4.80 eV, and the vacancy leaves 1.0 electrons in it, about 2.0 eV above the valence band, and 2.0 empty states in it, about 4.4 eV above the valence band.", "Taken as a simple anion's, the vacancy frees one electron. A U can hold it on single atoms, so relaxations were started with it on chosen atoms, and with none chosen. In the lowest, no single atom with a U takes up much of it. Every start ended in that state. Other placements may be lower.", "A learned potential (PET-OMat) gave DFT its first guesses, and found no other low minimum by pushing the atoms around this vacancy. Also relaxed: F8, 0.11 eV higher (its largest move is Ni's 0.16 Å and its highest filled level lies about 2.4 eV above the valence band); F5, 0.18 eV higher (its largest move is F's 0.17 Å and its highest filled level lies about 2.7 eV above the valence band); F4, 0.39 eV higher (its largest move is Ni's 0.24 Å and its highest filled level lies about 3.1 eV above the valence band); F6, 0.43 eV higher; F9, 0.43 eV higher; F3, 0.44 eV higher; F2, 0.45 eV higher; F1, 0.47 eV higher."]}, "run_times": {"this_property": ["The learned potential PET-OMat, relaxations of a supercell with a vacancy (107 atoms, 9 defect positions): 1.9 min on 16 vCPUs (AMD EPYC).", "r²SCAN+U relaxation in a fixed cell, 28 runs (8 k-points, spin-polarised): from 2.6 min (107 atoms, 6 steps) to 24 min (107 atoms, 9 steps) on 16 vCPUs, summing to 3.5 h.", "r²SCAN+U single point, 4 runs (spin-polarised): from 26 s (27 atoms, 32 k-points) to 5.7 min (107 atoms, 18 k-points) on 16 vCPUs (Intel Xeon), summing to 11 min.", "Together these used 59 vCPU-hours.", "Its runs, timed or not, include those on the perfect crystal, but not any shared ones behind its element's energy."]}}